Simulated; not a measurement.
{"material": "amorphous SiO₂/largely crystalline HfO₂ with an oxide layer of 75% Dy and 25% Sc", "family": "dipole layers between amorphous silica and largely crystalline hafnia", "design": {"dopant": "Sc", "codopant": "Dy", "share": 75}, "added_cations_1e14_per_cm2": {"Dy": 5.44, "Sc": 1.81}, "method": "Learned potentials made this structure. NEP89 quenched the two films, and PET-MAD relaxed them, and then, with every mass set to 25 u, melted the middle of the stack at 5000 K, held it at 3200 K for 4.5 ps, cooled it to 1400 K in 9 ps and then to 100 K, and relaxed it. r²SCAN in our DFT code at 500 eV (PAW, Γ point, dipole correction) then relaxed it for up to 12 steps, towards 0.12 eV/Å. Atoms tagged 0 stayed where the potentials put them, and those tagged 2 moved as one body. The undoped stacks' and crystalline oxides' values were calculated beforehand in our DFT code, with the same PAW files. A threshold shift is the vacuum step of a blank, which is the same stack with a layer of HfO₂, less this stack's. The learned potential is poor for open 4f shells, so it melted Y in place of Dy, and only the DFT relaxation tells the two apart. There Dy is trivalent, with its 4f electrons held in the core, so their levels are left out of the gap.", "check_against_measurements": "This method missed its check: for six elements, differences between mean shifts were 0.32 V off, where 0.25 was allowed and predicting no change gives 0.44. That supports a large change's direction, and not its size. The other quantities are unchecked. Measured with Dy alone, in other stacks: about −0.25 V from a 1 nm cap, of which an unknown share reached the interface (Van Elshocht et al., Journal of Vacuum Science and Technology B 27, 209, 2009). Measured with Sc alone, in other stacks: −0.05 V for a whole film of its oxide, with fixed charge taken out (Adachi et al., ECS Transactions 11(4), 157, 2007).", "limits": "There is no silicon channel, gate metal or fixed charge, and the layer was put at the interface by hand. The potentials have no explicit long-range electrostatics. PET-MAD's energies favour large dipoles more than r²SCAN's do, so it probably exaggerates differences between layers. The slab's free faces can set its gap. The melt's height is fixed by an assumed volume for each oxide, which the added thickness mostly repeats.", "note": "This is one small glass. Its step scatters from glass to glass by 0.6 to 1.2 V, depending on the layer, so only the mean of many is a prediction. A state's shares are as our DFT code divides it among the atoms, and another division would give other shares.", "caution": "Some of these results are doubtful; see the notes after them.", "zero_of_the_shifts": "The blank only adds HfO₂ to HfO₂, which should shift nothing, yet its vacuum step lies 0.26 ± 0.05 V from that of the stack with no layer, for an unknown cause. So the zero of these shifts is unsure by about that much, and those from the blank were mostly more negative than the measured ones.", "threshold_shift_of_all_cells_V": {"mean": -0.432, "standard_error": 0.078, "cells": 127, "mean_from_the_stack_with_no_layer": -0.169}, "r2SCAN": {"vacuum_step_hafnia_less_silica_eV": -0.964, "slab_gap_eV": 4.372, "highest_filled_state_shares": {"O": 0.94, "Si": 0.02, "Hf": 0.02, "Dy": 0.02, "Sc": 0.0}, "lowest_empty_state_shares": {"O": 0.4, "Si": 0.0, "Hf": 0.59, "Dy": 0.0, "Sc": 0.0}, "threshold_shift_V": -1.039, "largest_force_left_eV_per_angstrom": 0.059, "dopants": {"Dy": {"effective_coordination_number": 4.93, "oxygen_bond_angstrom": 2.224, "share_of_its_oxygens_on_Si": 0.5, "share_of_its_oxygens_on_Hf": 0.5}, "Sc": {"effective_coordination_number": 4.32, "oxygen_bond_angstrom": 2.061, "share_of_its_oxygens_on_Si": 0.67, "share_of_its_oxygens_on_Hf": 0.11}}, "Si_O_Si_bridges": 41, "oxygens_on_one_Si": 14, "O_O_bonds": 0}, "structure_from_the_learned_potentials": {"cell_angstrom": [10.5, 10.5, 30.0], "elements": "O O Si O Si Si Si O O O O Si O O O O O O O Si O Si O Si O Si Si O O Si O Si O O O O O Si O O Si O Si Si O O Si O O O O Si Si O O O Si O Si O O O O O O O O Si O Si Si O Hf O O Hf O Hf O O Hf O Hf O O O O O Hf Hf O O Hf O O O O Hf O O Hf O O O O O O O Hf Hf O O O O Hf O Hf O Hf Hf O O Hf Hf Hf O O Hf O O Hf O Hf O O O O Hf O Hf O O O O O Dy O O Sc O Dy O O Dy O O O O Dy Sc O Dy Dy O", "tags": "01110001101101101001010101101101101111000100010111111011000110001001110122111111122221211221121121211211112212212122222112221121222221112211212111111111111111111111", "positions_angstrom": [[1.367, 3.552, 9.332], [5.042, 7.111, 13.04], [6.737, 5.105, 9.815], [5.872, 6.871, 16.115], [2.68, 0.043, 7.537], [1.785, 3.06, 7.835], [7.221, 2.867, 6.22], [0.997, 9.553, 14.495], [9.197, 10.017, 11.238], [1.906, 1.447, 7.769], [5.303, 1.844, 12.89], [4.115, 8.369, 12.606], [5.672, 4.278, 8.924], [0.455, 0.865, 16.029], [6.671, 10.228, 11.839], [3.459, 10.0, 8.883], [0.983, 4.072, 14.641], [0.466, 3.497, 6.91], [2.461, 7.602, 8.862], [1.03, 2.769, 13.587], [6.526, 1.433, 5.819], [1.76, 0.402, 15.117], [8.234, 2.994, 7.573], [7.754, 10.499, 10.676], [9.153, 5.465, 6.843], [6.104, 6.034, 12.418], [6.108, 3.153, 13.45], [6.089, 9.77, 7.053], [7.888, 1.598, 10.539], [5.879, 0.329, 13.132], [8.081, 5.749, 9.161], [0.249, 10.283, 10.822], [5.038, 4.579, 17.25], [5.876, 3.805, 6.433], [1.5, 3.194, 12.068], [4.716, 9.708, 13.308], [6.004, 6.185, 10.795], [7.141, 6.478, 17.11], [10.291, 7.312, 8.156], [7.688, 7.738, 7.631], [4.943, 3.433, 7.744], [6.812, 0.427, 14.464], [8.811, 6.591, 7.964], [9.366, 3.856, 6.69], [3.839, 0.305, 6.389], [3.912, 8.474, 11.012], [5.399, 0.698, 6.786], [1.203, 4.703, 17.141], [0.114, 7.696, 12.727], [5.894, 3.399, 15.042], [3.104, 10.361, 15.729], [1.23, 8.751, 13.087], [8.211, 2.924, 11.398], [5.242, 8.067, 8.843], [7.213, 4.037, 10.883], [0.31, 6.619, 15.494], [3.756, 8.474, 9.414], [8.5, 3.417, 5.301], [6.584, 8.789, 8.221], [5.12, 9.815, 17.276], [2.69, 8.072, 13.272], [1.533, 9.385, 7.24], [3.312, 3.668, 7.534], [7.314, 9.8, 9.27], [9.693, 3.448, 11.034], [0.505, 9.265, 9.633], [5.182, 1.82, 7.976], [0.682, 2.888, 10.684], [7.672, 2.844, 12.971], [1.36, 5.388, 15.65], [1.046, 8.33, 8.419], [0.525, 1.307, 10.377], [8.434, 9.567, 23.165], [4.936, 0.503, 24.692], [3.153, 6.454, 18.819], [1.496, 10.418, 19.268], [1.488, 9.268, 17.567], [4.782, 5.138, 19.224], [8.45, 9.275, 21.053], [8.856, 9.294, 14.774], [10.231, 2.571, 20.603], [10.182, 5.435, 22.883], [1.43, 4.316, 23.169], [3.184, 0.179, 22.88], [3.182, 5.426, 22.874], [8.625, 2.438, 16.133], [10.184, 0.184, 22.872], [4.912, 4.0, 20.997], [1.429, 5.267, 19.239], [6.684, 6.902, 24.265], [1.432, 0.501, 24.693], [1.322, 4.052, 20.963], [4.977, 10.486, 19.234], [1.43, 2.943, 24.643], [3.113, 3.929, 19.148], [10.049, 3.851, 19.002], [4.929, 2.945, 24.647], [8.479, 5.234, 19.375], [3.182, 2.901, 22.687], [6.707, 4.016, 19.176], [6.665, 2.6, 20.603], [8.431, 5.755, 24.699], [1.422, 9.251, 20.941], [10.159, 6.41, 18.998], [1.46, 6.739, 20.721], [1.432, 1.468, 20.841], [10.183, 8.158, 22.686], [6.683, 8.156, 22.682], [6.687, 7.93, 20.593], [10.184, 6.905, 24.271], [4.933, 5.753, 24.688], [4.99, 6.702, 20.629], [10.184, 2.908, 22.685], [8.217, 7.588, 16.634], [3.184, 6.9, 24.262], [3.183, 8.152, 22.678], [10.185, 1.651, 24.267], [6.685, 0.184, 22.875], [6.684, 1.649, 24.27], [3.18, 2.523, 20.578], [9.981, 9.176, 19.053], [8.434, 0.501, 24.693], [1.433, 9.566, 23.164], [3.184, 1.65, 24.271], [10.155, 7.848, 20.564], [8.472, 4.033, 21.046], [8.433, 8.197, 24.638], [3.234, 7.78, 20.578], [4.932, 8.194, 24.636], [8.435, 2.943, 24.64], [4.933, 4.312, 23.168], [6.684, 5.431, 22.877], [8.434, 4.318, 23.17], [8.44, 1.506, 20.666], [10.125, 1.981, 13.566], [8.367, 6.728, 20.758], [1.436, 8.195, 24.637], [4.935, 9.566, 23.164], [4.985, 9.264, 21.029], [8.421, 0.033, 19.222], [1.435, 5.754, 24.694], [10.364, 1.252, 18.85], [6.678, 2.904, 22.689], [3.386, 9.107, 19.114], [3.159, 1.114, 18.99], [6.852, 9.355, 16.085], [4.971, 1.467, 20.753], [7.52, 6.267, 13.095], [4.782, 5.234, 15.439], [6.722, 6.596, 18.713], [10.088, 8.921, 16.699], [6.63, 1.411, 18.769], [5.462, 4.594, 12.952], [9.133, 7.22, 14.112], [8.421, 10.368, 17.168], [7.928, 5.049, 17.145], [1.296, 9.954, 11.996], [2.116, 1.701, 14.181], [6.758, 3.053, 17.081], [8.954, 0.951, 14.794], [2.914, 5.87, 15.463], [10.496, 2.754, 17.072], [3.376, 8.6, 16.895], [6.775, 9.313, 19.163]]}, "structure_after_r2SCAN": {"cell_angstrom": [10.5, 10.5, 30.0], "elements": "O O Si O Si Si Si O O O O Si O O O O O O O Si O Si O Si O Si Si O O Si O Si O O O O O Si O O Si O Si Si O O Si O O O O Si Si O O O Si O Si O O O O O O O O Si O Si Si O Hf O O Hf O Hf O O Hf O Hf O O O O O Hf Hf O O Hf O O O O Hf O O Hf O O O O O O O Hf Hf O O O O Hf O Hf O Hf Hf O O Hf Hf Hf O O Hf O O Hf O Hf O O O O Hf O Hf O O O O O Dy O O Sc O Dy O O Dy O O O O Dy Sc O Dy Dy O", "tags": "01110001101101101001010101101101101111000100010111111011000110001001110122111111122221211221121121211211112212212122222112221121222221112211212111111111111111111111", "positions_angstrom": [[1.367, 3.552, 9.332], [5.09, 7.036, 13.035], [6.753, 5.076, 9.812], [5.837, 6.398, 16.097], [2.68, 0.043, 7.537], [1.785, 3.06, 7.835], [7.221, 2.867, 6.22], [0.932, 9.236, 14.405], [9.21, 9.965, 11.26], [1.906, 1.447, 7.769], [5.37, 1.694, 12.851], [4.133, 8.26, 12.583], [5.672, 4.278, 8.924], [0.418, 0.454, 15.996], [6.689, 10.105, 11.827], [3.459, 10.0, 8.883], [0.988, 3.771, 14.621], [0.466, 3.497, 6.91], [2.461, 7.602, 8.862], [1.02, 2.466, 13.583], [6.526, 1.433, 5.819], [1.73, 0.039, 15.081], [8.234, 2.994, 7.573], [7.772, 10.446, 10.687], [9.153, 5.465, 6.843], [6.077, 5.897, 12.423], [6.146, 3.022, 13.398], [6.089, 9.77, 7.053], [7.92, 1.541, 10.542], [5.903, 0.175, 13.133], [8.081, 5.749, 9.161], [0.255, 10.247, 10.84], [4.961, 4.065, 17.22], [5.876, 3.805, 6.433], [1.527, 2.979, 12.096], [4.698, 9.601, 13.296], [5.985, 6.106, 10.806], [7.133, 6.016, 17.06], [10.291, 7.312, 8.156], [7.688, 7.738, 7.631], [4.943, 3.433, 7.744], [6.839, 0.174, 14.462], [8.811, 6.591, 7.964], [9.366, 3.856, 6.69], [3.839, 0.305, 6.389], [3.93, 8.442, 11.001], [5.399, 0.698, 6.786], [1.145, 4.324, 17.107], [0.166, 7.468, 12.53], [5.939, 3.162, 14.991], [3.062, 9.96, 15.675], [1.239, 8.54, 12.964], [8.248, 2.878, 11.375], [5.242, 8.067, 8.843], [7.257, 3.976, 10.826], [0.28, 6.293, 15.452], [3.756, 8.474, 9.414], [8.5, 3.417, 5.301], [6.584, 8.789, 8.221], [5.102, 9.29, 17.178], [2.703, 7.885, 13.188], [1.533, 9.385, 7.24], [3.312, 3.668, 7.534], [7.314, 9.8, 9.27], [9.737, 3.414, 11.052], [0.505, 9.265, 9.633], [5.182, 1.82, 7.976], [0.713, 2.828, 10.686], [7.708, 2.813, 12.934], [1.327, 5.063, 15.655], [1.046, 8.33, 8.419], [0.53, 1.257, 10.354], [8.39, 8.952, 23.096], [4.892, -0.113, 24.623], [3.103, 5.891, 18.811], [1.449, 9.879, 19.196], [1.458, 8.792, 17.456], [4.718, 4.577, 19.192], [8.416, 8.702, 20.974], [8.83, 8.88, 14.674], [10.185, 2.006, 20.531], [10.137, 4.82, 22.814], [1.385, 3.701, 23.1], [3.14, -0.436, 22.811], [3.138, 4.811, 22.805], [8.627, 2.002, 16.122], [10.14, -0.431, 22.803], [4.864, 3.408, 20.93], [1.383, 4.739, 19.229], [6.64, 6.287, 24.196], [1.388, -0.114, 24.624], [1.278, 3.462, 20.914], [4.935, 9.925, 19.15], [1.385, 2.328, 24.574], [3.048, 3.363, 19.092], [10.015, 3.338, 18.96], [4.884, 2.329, 24.578], [8.428, 4.7, 19.33], [3.137, 2.285, 22.618], [6.66, 3.487, 19.11], [6.616, 2.038, 20.519], [8.387, 5.14, 24.63], [1.388, 8.676, 20.854], [10.108, 5.885, 18.966], [1.411, 6.179, 20.693], [1.383, 0.885, 20.776], [10.138, 7.542, 22.617], [6.638, 7.541, 22.613], [6.643, 7.372, 20.519], [10.139, 6.29, 24.202], [4.889, 5.138, 24.619], [4.956, 6.133, 20.571], [10.14, 2.293, 22.616], [8.177, 7.14, 16.571], [3.14, 6.284, 24.193], [3.139, 7.537, 22.609], [10.14, 1.036, 24.198], [6.64, -0.432, 22.806], [6.64, 1.034, 24.201], [3.131, 1.94, 20.511], [9.946, 8.652, 18.966], [8.39, -0.114, 24.624], [1.389, 8.951, 23.095], [3.139, 1.034, 24.202], [10.103, 7.304, 20.494], [8.424, 3.454, 20.974], [8.388, 7.581, 24.57], [3.195, 7.23, 20.495], [4.888, 7.579, 24.567], [8.391, 2.328, 24.572], [4.888, 3.696, 23.099], [6.64, 4.816, 22.808], [8.389, 3.703, 23.102], [8.392, 0.937, 20.587], [10.113, 1.68, 13.538], [8.315, 6.162, 20.722], [1.391, 7.58, 24.568], [4.89, 8.95, 23.095], [4.923, 8.682, 20.95], [8.369, -0.506, 19.139], [1.391, 5.139, 24.625], [10.334, 0.744, 18.766], [6.634, 2.289, 22.621], [3.352, 8.543, 19.0], [3.114, 0.561, 18.919], [6.83, 8.895, 15.945], [4.931, 0.887, 20.676], [7.518, 6.038, 13.056], [4.714, 4.833, 15.479], [6.71, 6.096, 18.662], [10.048, 8.433, 16.632], [6.582, 0.888, 18.684], [5.43, 4.446, 12.934], [9.228, 6.89, 13.936], [8.37, 9.879, 17.076], [7.887, 4.569, 17.094], [1.307, 9.841, 11.984], [2.087, 1.387, 14.201], [6.722, 2.571, 17.005], [8.999, 0.536, 14.788], [2.865, 5.62, 15.53], [10.483, 2.334, 17.044], [3.329, 8.126, 16.753], [6.73, 8.782, 19.104]]}, "notes_on_the_results": {"known_limit": "Where our DFT code holds a lanthanide's 4f shell in the core, it uses pslibrary's PAW files with an added f projector. That projector was set by agreement with VASP, so a repeat in VASP isn't wholly independent. "}, "run_times": ["melt and quench of 2 cells with the learned potential PET-MAD, 64 runs (164 atoms): 2,870 to 5,125 s each on 4 vCPUs (AMD EPYC).", "r²SCAN relaxation in our DFT code, 128 runs (164 atoms): 122 to 1,159 s each on 16 vCPUs (AMD EPYC, Intel Xeon).", "HSE06 single point in our DFT code, 4 runs (164 atoms): 461 to 818 s each on 16 vCPUs (AMD EPYC, Intel Xeon)."]}